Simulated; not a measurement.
{"formula": "Cu2FeGeTe4", "space_group": "I-42m", "property": "effective masses", "method": {"name": "r²SCAN+rVV10 without spin–orbit coupling or phonons, as the bare bands' conductivity masses, averaged over each edge's carriers at 300 K", "program": "The DFT code and BoltzTraP2 26.3.1", "known_error": "We have no test on magnets, whose masses depend strongly on the functional."}, "notes": ["A carrier's mass is the harmonic mean over directions.", "The distance to the next band is the least at one k-point, among the states within 0.1 eV of the edge.", "The masses are averaged over magnetic domains.", "Spin–orbit coupling on its heavy atoms can change the masses markedly.", "The moments are held in their order, which a real crystal may have lost at 300 K. Another order, even of nearly the same energy, can halve or double a heavy mass.", "The remaining notes are on the crystal's structure and ground state.", "r²SCAN+rVV10 can choose the wrong magnetic order, or give one to a crystal that really has none."], "caution": "Some of these results are doubtful; see the notes after them.", "structure": {"cell": {"a": 6.002, "c": 11.783}, "sites": [["Cu", "4d", 0, 0.5, 0.25], ["Fe", "2a", 0, 0, 0], ["Ge", "2b", 0, 0, 0.5], ["Te", "8i", 0.2468, 0.2468, 0.1311]], "relaxed_in": "r²SCAN+rVV10", "starting_structure": "a calculated one from the Alexandria database"}, "values": {"electron_mass_mₑ": 0.94, "electron_masses_by_direction_mₑ": {"in the ab plane": 0.65, "along c": 7.0}, "electron_density_of_states_mass_mₑ": 2.3, "effective_density_of_conduction_states_at_300_K_per_cm3": 8.8e+19, "distance_to_the_next_conduction_band_of_its_spin_eV": 0.39, "hole_mass_mₑ": 0.59, "hole_masses_by_direction_mₑ": {"in the ab plane": 0.64, "along c": 0.53}, "hole_density_of_states_mass_mₑ": 0.67, "effective_density_of_valence_states_at_300_K_per_cm3": 1.4e+19, "distance_to_the_next_valence_band_of_its_spin_eV": 0.06}, "ground_state": {"method": "r²SCAN+rVV10", "program": "dft", "energy_above_hull_meV_per_atom": 39, "magnetic_order": "antiferromagnetic"}, "notes_on_the_results": {"notes": ["The gap of these bands, 0.13 eV, is well under HSE06's, 0.63, but HSE06 can overstate the gaps of such compounds, so either may be the nearer.", "The real crystal may be a metal, without these band edges.", "The magnetic cell is twice as large as the crystal's primitive cell. That folds the bands, so the next band can be the same one, brought from another wavevector.", "The remaining notes are on the crystal's structure and ground state.", "Calculated moments can open a gap as narrow as this crystal's in one that is really a metal, as r²SCAN's do in TaSe₂, though a real gap may also be wider."]}, "run_times": {"this_property": ["r²SCAN+rVV10 single point with band energies, 7 runs (16 atoms, 256 k-points, spin-polarised): from 57 s (bands at 1 k-point) to 4.0 min (bands at 320 k-points) on 16 vCPUs (AMD EPYC), summing to 19 min.", "BoltzTraP2, band interpolation and Boltzmann transport (16 atoms, 10 bands, 713 irreducible k-points): 38 s on 4 vCPUs (AMD EPYC).", "Together these used 5.0 vCPU-hours."]}}